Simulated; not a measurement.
{"formula": "ZnAs2", "space_group": "P2_1/c", "property": "the gap and the moments in a hybrid functional", "method": {"name": "a hybrid functional, starting from the crystal as relaxed in r²SCAN", "program": "dft", "settings": {"hybrid": "r2SCANh"}, "run_in": "r²SCANh", "as_run": ["The DFT code calculated the crystal as relaxed in r²SCAN, with no atom moved, in r²SCANh, which has 10% exact exchange at every range, with the rest of exchange and correlation from r²SCAN."], "in_general": "Bands and any moments are made self-consistent in the hybrid from the ground state's magnetic order, with atoms held and without spin–orbit coupling. The less a crystal screens, the more exact exchange it needs. In our tests against 125 nonmagnetic solids' measured gaps, HSE06 was mostly nearer where PBE0 gave under 5 eV, which averaged 0.5 too wide. PBE0 was nearer above. Beyond 6.5 eV both fell short. The DFT code gives the levels and the moments, and our own scripts find the band edges among them."}, "notes": ["The DFT code calculated the crystal as relaxed in r²SCAN, with no atom moved, in r²SCANh, which has 10% exact exchange at every range, with the rest of exchange and correlation from r²SCAN."], "values": {"band_gap_by_r²SCANh_in_eV": 0.95}, "structure": {"cell": {"a": 9.274, "b": 7.69, "c": 8.015, "beta": 102.48}, "sites": [["Zn", "4e", 0.0817, 0.2493, 0.3946], ["Zn", "4e", 0.3888, 0.6002, 0.2232], ["As", "4e", 0.067, 0.7442, 0.8924], ["As", "4e", 0.2377, 0.5127, 0.4329], ["As", "4e", 0.2434, 0.5082, 0.9364], ["As", "4e", 0.3852, 0.5759, 0.7194]], "relaxed_in": "r²SCAN", "starting_structure": "a measured one from the Crystallography Open Database"}, "notes_on_the_results": {"notes": ["Band gap (r²SCANh): 0.95 eV, direct, at Γ. r²SCAN's own gap is 0.52 eV, and direct."]}, "run_times": {"this_calculation": ["r²SCANh single point (24 atoms, 30 k-points): 38 s on 32 vCPUs (Intel Xeon).", "r²SCANh single point with band energies (24 atoms, 30 k-points, bands at 3 k-points): 67 s on 32 vCPUs (Intel Xeon).", "Together these used 56 vCPU-minutes."]}}